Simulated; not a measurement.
{"formula": "EuSi6", "space_group": "Cmcm", "property": "magnetic ground state among collinear orders", "method": {"name": "r²SCAN", "program": "dft", "known_error": "On compounds whose moments are Eu's in our tests, it told rightly whether a magnet has a net moment or is an antiferromagnet in 40 of 65, gave a net moment to 25 of the 51 antiferromagnets, and gave moments to all 6 that have no magnetic order. Its competing phases and elements may have used one too. Put on one zero, their energies agreed within 0.13 meV per atom in nine of ten, but about one magnetic run in fifty ended in another state."}, "notes": ["The moments are spins alone, and a site's is that within a sphere whose radius is about 0.4 of its atom's shortest bond.", "The polarisation is averaged over about 0.1 eV.", "Eu's filled 4f levels lie too high, and can add states of one spin at the Fermi level, so the polarisation may be far too large.", "r²SCAN puts Eu's filled 4f levels too high, which narrows the gap of a compound of divalent Eu or closes it, and its volume can be 5% too small.", "r²SCAN can choose the wrong magnetic order in a metal."], "caution": "Some of these results are doubtful; see the notes after them.", "values": {"magnetic_order": "ferromagnetic", "kind_of_order_is_decided_in_this_method": false, "net_moment_μB_per_formula_unit": 7.13, "magnetisation_T": 0.63, "site_moments_μB": {"Eu": 6.84}, "spin_polarisation_at_fermi_level_percent": 26, "list_of_orders": [{"order": "parallel spins", "energy_meV_per_magnetic_atom": 0}, {"order": "spins opposed in all of the Eu–Eu pairs at 4.38 Å, half at 5.61 Å, half at 6.27 Å and half at 7.38 Å", "energy_meV_per_magnetic_atom": 2.8}, {"order": "spins opposed in all of the Eu–Eu pairs at 4.38 Å, half at 5.61 Å, half at 6.27 Å and all at 7.38 Å", "energy_meV_per_magnetic_atom": 2.9}, {"order": "spins opposed in none of the Eu–Eu pairs at 4.38 Å, none at 5.61 Å, half at 6.27 Å and half at 7.38 Å", "energy_meV_per_magnetic_atom": 3.3}]}, "structure": {"cell": {"a": 4.424, "b": 10.255, "c": 11.62}, "sites": [["Eu", "4c", 0, 0.2225, 0.25], ["Si", "8f", 0, 0.0593, 0.6485], ["Si", "8f", 0, 0.2536, 0.5389], ["Si", "8f", 0, 0.4772, 0.6016]], "relaxed_in": "r²SCAN", "starting_structure": "a calculated one from the Materials Project"}, "ground_state": {"method": "r²SCAN", "program": "dft", "energy_above_hull_meV_per_atom": 146}, "notes_on_the_results": {"notes": ["By their coarse meshes of k-points, the list's energies can be several meV off.", "The magnetic order is undecided, since the lowest states are too close to rank with confidence. One of them has opposed spins and no net moment, and the values are for another.", "This is the lowest state found from nine collinear starts. The list's distances and energies, per Eu, are from rougher runs with fewer k-points, on the structure relaxed from parallel spins. With the two compared states relaxed and with the full k-points, the best other state lies 2.3 meV per Eu higher. The list leaves out further states, from +3.5 up."]}}